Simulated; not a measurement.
{"formula": "Zr2ZnIn", "space_group": "P4/mmm", "property": "plasma frequency and Fermi velocity", "method": {"name": "r²SCAN", "program": "The DFT code and BoltzTraP2 26.3.1", "known_error": "In our tests on 28 metals, its plasma frequencies missed the measured ones by 13% in the median and were mostly too high, most of all in the magnets Fe and FeSn, at 1.7 and 2.6 times the measured."}, "notes": ["BoltzTraP2 interpolated the bands from 4125 irreducible k-points. The sums over the Fermi surface are at 300 K, without spin–orbit coupling. The plasma frequency is Drude's, unscreened. All electrons are taken to have one mean free path λ, which isn't calculated. Correlations that make electrons heavier are left out."], "structure": {"cell": {"a": 3.098, "c": 8.377}, "sites": [["Zr", "2g", 0, 0, 0.2278], ["Zn", "1c", 0.5, 0.5, 0], ["In", "1d", 0.5, 0.5, 0.5]], "relaxed_in": "r²SCAN", "starting_structure": "a calculated one from the Alexandria database"}, "values": {"plasma_frequency_eV": 3.63, "rms_fermi_velocity_1e5_m_per_s": 3.47, "resistivity_times_mean_free_path_1e-16_ohm_m2": 14.6, "lowest_plasma_frequency_eV": 2.6, "highest_plasma_frequency_eV": 4.04, "resistivity_times_mean_free_path_along_best_axis_1e-16_ohm_m2": 12.4, "resistivity_times_mean_free_path_along_worst_axis_1e-16_ohm_m2": 22.6}, "ground_state": {"method": "r²SCAN", "program": "dft", "energy_above_hull_meV_per_atom": 40, "magnetic_order": "none"}, "notes_on_the_results": {"notes": ["The plasma frequency is 4.04 eV in the ab plane and 2.60 along c, with a root mean square of 3.63. On their own k-mesh, these sums have 0.84 states per eV and atom at the Fermi level.", "The resistivity times λ is 12.4 × 10⁻¹⁶ Ω m² in the ab plane and 22.6 along c, with a harmonic mean of 14.6."]}, "run_times": {"this_property": ["r²SCAN single point with band energies, 7 runs (4 atoms, 588 k-points): from 10 s (bands at 105 k-points) to 14 s (bands at 594 k-points) on 4 vCPUs (AMD EPYC), summing to 83 s.", "r²SCAN single point with band energies, 3 runs (4 atoms, 588 k-points): from 8 s (bands at 1,518 k-points) to 11 s (bands at 2,062 k-points) on 16 vCPUs (AMD EPYC), summing to 30 s.", "BoltzTraP2, band interpolation and Boltzmann transport, 4 runs (4 atoms, 4 bands): from 8 s (105 irreducible k-points) to 30 s (1,518 irreducible k-points) on 4 vCPUs (AMD EPYC), summing to 57 s.", "BoltzTraP2, band interpolation and Boltzmann transport (4 atoms, 4 bands, 4,125 irreducible k-points): 73 s on 32 vCPUs (Intel Xeon).", "Together these used 56 vCPU-minutes."]}}